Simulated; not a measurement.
{"property": "migration barrier of a dopant or an impurity", "host": "Y2O3", "host_structure": "bixbyite", "guest": "P", "defect": "interstitial P", "charge": -1, "unpaired_electrons": 0, "choice_of_charge": "A rough first look in r²SCAN tried the charges +5, +3, +1 and −1. This one was taken as the lowest of those over part of the gap. It needn't be the stable one at a given Fermi level.", "definition": "The highest point of the lowest path that was found on which the guest can travel without end in at least one direction, counted from the defect's lowest form (a form is a relaxed local minimum), at a fixed charge and spin. As for diffusion in equilibrium, the path needn't pass through that form, though a guest that starts there has to get out of it first. The guest may take a host atom's site while that atom stays beside it (within 3.3 Å for the lowest form, unless the path has a lower one, and about 4.7 Å on the way, or 0.3 Å more in the larger cell). It leaves out the energy to form the defect, and any trapping at others.", "method": "Plane-wave PAW DFT in our DFT code, on the host's r²SCAN lattice, with the supercell fixed and all atoms free. Forms were relaxed from many starts and joined by climbing-image elastic bands, in r²SCAN at 420 eV, in 80 sites with one mean-value k-point. The search then went on from its low forms and hops in 320 sites with the Γ point. In all it took 129 relaxations and 94 bands in r²SCAN. r²SCAN's barrier is from single points on the deciding structures, at 520 eV with one mean-value k-point. HSE06's adds to each of those the change from r²SCAN to HSE06 in the 80-site cell, where both relaxed the forms and the bands. HSE06 had no search of its own. The barrier has no spin polarisation. Single points at 420 eV, with the searches' k-points, then tested the lowest form and the highest saddle against r²SCAN's triplet and, if that lay under 2.5 eV above, against a start with opposite spins. Warnings about magnetism can come from those. A charged cell has a uniform background, and no correction, which would nearly cancel in a barrier. There is no zero-point, thermal, spin–orbit or added dispersion term.", "known_errors": "Against measured barriers of interstitials, r²SCAN missed 13 in covalent semiconductors, mostly silicon, by 0.11 eV on average (at worst 0.75 too low); 5 of H, Li and He in TiO₂, SnO₂ and In₂O₃ by 0.42 eV on average (at worst 1.15 too low); and 10 loosely measured ones, most in nitrides, by 0.43 eV on average (at worst 1.15 too low). HSE06 did about as well. None was of a halogen or in HfO₂, ZrO₂ or Al₂O₃, and a measured barrier can include trapping or be along a harder direction. The search can miss a lower form or path. A second one, with other random starts and twice the effort, moved 3 of 97 barriers by over 0.1 eV. VASP, on the same structures, came within 0.02 eV of 18 r²SCAN barriers of closed-shell defects in hosts with a gap, on average, and 0.11 at worst.", "migration_barrier_eV": {"r2SCAN": 1.2, "HSE06": 1.14}, "r2SCAN_barrier_is_for_travel": "in all three dimensions", "directions": {"about": "These are r²SCAN's as relaxed, and those by extent count from form A. Directions and planes are in the conventional cell, and stand for their equivalents, which together may span more dimensions than one path does. All but the lowest had a lighter search, and so are upper bounds.", "r2SCAN_barriers_by_extent_of_travel_eV": {"in all three dimensions": 1.2}}, "path": {"about": "Structures and energies here are r²SCAN's as relaxed, before the final single points, and energies count from form A. A letter stands for all of a form's copies by symmetry, and a hop may be taken either way. Up to five of the lowest forms are listed, with those on the path. Other atoms than those named may lie well off their sites.", "forms": {"A": {"r2SCAN_energy_eV": 0.0, "is": "P 0.7 Å from a site of O, with a displaced O atom 1.7 Å from it. Nearest to the guest are 1 O at 1.69 Å."}, "B": {"r2SCAN_energy_eV": 0.1, "is": "P between the sites. Nearest to the guest are 1 O at 1.79 Å and 1 O at 2.12 Å."}, "C": {"r2SCAN_energy_eV": 0.29, "is": "P 0.9 Å from a site of O, with a displaced O atom 1.7 Å from it. Nearest to the guest are 1 O at 1.69 Å."}, "D": {"r2SCAN_energy_eV": 0.4, "is": "P 1.0 Å from a site of O, with a displaced O atom 1.7 Å from it. Nearest to the guest are 1 O at 1.70 Å."}, "E": {"r2SCAN_energy_eV": 0.75, "is": "P 0.6 Å from a site of O, with a displaced O atom 1.7 Å from it. Nearest to the guest are 1 O at 1.66 Å."}}, "hops": [{"hop": 1, "between": ["B", "A"], "largest_moves": "O by 2.3 Å and P by 0.7 Å", "r2SCAN_energies_along_it_eV": [0.1, 0.56, 1.2, 0.87, 0.6, 0.28, 0.0], "is_the_highest": true}, {"hop": 2, "between": ["B", "B"], "largest_moves": "P by 0.5 Å, O by 0.4 Å and O by 0.4 Å", "r2SCAN_energies_along_it_eV": [0.1, 0.12, 0.12, 0.11, 0.1]}, {"hop": 3, "between": ["A", "A"], "largest_moves": "P by 3.2 Å, O by 2.0 Å and O by 1.8 Å", "r2SCAN_energies_along_it_eV": [0.0, 0.36, 0.69, 0.84, 0.99, 0.84, 0.67, 0.31, 0.0]}], "a_sequence_of_hops_that_repeats": [1, 2, 1, 3], "at_the_highest_saddle": "Nearest to the guest are 1 O at 1.74 Å."}, "r2SCAN_as_relaxed_by_sites_in_the_supercell_eV": {"80": 1.17, "320": 1.2, "80, for the larger cell's form and saddle": 1.17}, "structures": {"about": "The cells are the host's r²SCAN ones. The atoms are those within 4.5 Å of the guest, in Å from it, as r²SCAN relaxed them. The saddle needn't lie beside the lowest form.", "space_group": "Ia-3 (206)", "conventional_cell_ang": [[10.609, 0.0, 0.0], [0.0, 10.609, 0.0], [0.0, 0.0, 10.609]], "supercell_ang": [[-10.609, 10.609, 10.609], [10.609, -10.609, 10.609], [10.609, 10.609, -10.609]], "lowest_form": ["P 0.00 0.00 0.00", "O 1.48 -0.71 0.42", "Y -2.04 0.66 -1.31", "Y 0.97 0.71 2.23", "Y 0.51 -2.21 -1.25", "O 2.01 1.86 0.48", "Y -1.87 -1.67 1.55", "O -0.95 -0.77 -2.78", "O 2.01 -0.97 -2.30", "O -0.63 2.23 -2.28", "O -0.47 -0.85 3.18", "Y 3.19 0.50 -0.93", "O -3.27 -0.87 -0.06", "O -0.84 -3.30 0.37", "Y 1.03 3.19 -1.02", "Y 0.70 0.61 -3.40", "O -0.82 2.05 2.83", "O -2.97 2.00 0.34", "O 2.30 1.95 -2.49", "O 2.02 -3.37 -0.12", "O 2.52 -0.77 2.97", "Y 3.26 -2.31 1.51", "Y -1.88 3.57 1.56", "O -3.36 -0.41 2.83", "O -0.54 4.44 -0.02"], "highest_saddle": ["P 0.00 0.00 0.00", "O 0.33 -1.41 -0.96", "Y -0.56 0.31 -2.42", "O -1.86 1.61 -0.69", "Y 2.40 0.24 1.00", "Y -0.15 -2.55 0.91", "O 0.89 1.84 1.97", "O 1.29 -1.21 2.41", "O -1.75 -1.47 2.00", "Y -2.95 0.19 0.71", "Y -0.78 2.89 0.75", "Y -0.40 0.18 3.06", "O -2.02 1.57 2.25", "Y 2.19 -2.14 -1.92", "O 1.15 1.63 -3.10", "O 3.29 1.61 -0.64", "O 3.51 -1.29 -0.26", "O 0.83 -1.24 -3.61", "O -2.14 -1.15 -3.10", "O -1.72 -3.66 -0.23", "O 1.24 -3.83 -0.70", "O 0.82 4.08 -0.27", "Y 2.17 3.18 -1.83", "O -4.12 -1.17 -0.71", "O -1.81 1.79 -3.59"]}, "warnings_in_any_run_including_those_set_aside": {"cutoff_below_recommended": "The cutoff of 420 eV is below the recommended 500 eV.", "changed_orbitals": "An atom's p, d or f electrons moved to other orbitals or atoms between two SCF runs.", "barrier_in_doubt": "The path is highest at an end point, so it has no barrier, to the accuracy of force_tolerance.", "neb_end_point": "The last end point is at least 0.300 eV higher than another geometry on the same side of the energy maximum, so the barrier from this end point is underestimated.", "lost_moment": "An atom or the cell lost its initial magnetic moment."}, "run_times": ["a first look at one charge, with several r²SCAN relaxations side by side, in our DFT code (81 atoms): 398 s on 16 vCPUs (AMD EPYC).", "a stretch of the search, which is many r²SCAN relaxations and elastic bands, in our DFT code, 4 runs (81 to 321 atoms): 867 to 6,305 s each on 16 vCPUs (AMD EPYC).", "r²SCAN single point, in our DFT code, 2 runs (81 atoms): 21 to 22 s each on 16 vCPUs (AMD EPYC).", "r²SCAN single point, at the higher cutoff and on the finer mesh, in our DFT code, 5 runs (321 atoms): 177 to 189 s each on 16 vCPUs (AMD EPYC).", "relaxations in r²SCAN and then in HSE06, in our DFT code, 2 runs (81 atoms): 78 to 103 s each on 16 vCPUs (AMD EPYC).", "elastic bands in r²SCAN and then in HSE06, with their ends' relaxations, in our DFT code, 3 runs (81 atoms): 445 to 871 s each on 16 vCPUs (AMD EPYC).", "HSE06 single point, in our DFT code (81 atoms): 67 s on 16 vCPUs (AMD EPYC).", "r²SCAN single points that test a closed shell against spin-polarised states, in our DFT code (321 atoms): 661 s on 16 vCPUs (AMD EPYC).", "r²SCAN and HSE06 single points that test a closed shell against spin-polarised states, in our DFT code, 2 runs (81 atoms): 411 to 423 s each on 16 vCPUs (AMD EPYC)."]}